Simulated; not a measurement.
{"formula": "Fe5Ir4", "space_group": "I4/mmm", "property": "altermagnetism and spin splitting", "method": {"name": "r²SCAN", "program": "dft", "known_error": "Its classing of a given order agreed with a second analysis for all 137 antiferromagnets in our tests, so it is as sure as the calculated order and structure."}, "notes": ["The values leave out spin–orbit coupling.", "The remaining notes are on the crystal's structure and ground state.", "r²SCAN puts the magnetic metals Cr, Fe and Co too low in energy beside many of their compounds, so one that has been made can seem unstable, most of all where that element is among its competing phases.", "r²SCAN can give a metal moments that are too large, or that the real one lacks, and can choose the wrong order."], "caution": "The crystal's structure or ground state is in some doubt; see the notes after the results.", "values": {"is_altermagnet": false, "largest_spin_moment_within_a_sphere_μB": 3.11}, "structure": {"cell": {"a": 8.178, "c": 3.552}, "sites": [["Fe", "2a", 0, 0, 0], ["Fe", "8i", 0.3333, 0, 0], ["Ir", "8h", 0.3368, 0.3368, 0]], "relaxed_in": "r²SCAN", "starting_structure": "a calculated one from the Alexandria database"}, "ground_state": {"method": "r²SCAN", "program": "dft", "energy_above_hull_meV_per_atom": 138, "magnetic_order": "antiferromagnetic"}, "notes_on_the_results": {"notes": ["In the calculated order, spins are parallel out to 2.62 Å, and opposed in half of the Fe1–Fe2 pairs at 2.73 Å and in none of the Fe2–Fe2 pairs at 2.73 Å. An element's sites are numbered as they come in the structure. The real crystal's pattern can be another.", "It isn't an altermagnet, since a translation takes one spin's atoms to the other's, which makes the two spins' bands the same at every k-point. None of the orders that were searched is one.", "The remaining notes are on the crystal's structure and ground state.", "In its magnetic order, a distortion strains the crystal by up to 0.6% and shifts atoms by up to 0.01 Å, which is averaged out in the structure that is given."]}}